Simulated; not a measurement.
{"formula": "Fe5Ni4", "space_group": "I4/mmm", "property": "relaxed structure and formation energy", "method": {"name": "r²SCAN", "program": "dft", "known_error": "On magnetic metals in our tests, it missed measured formation enthalpies by 0.08 eV per atom and volumes by 2% on average. Its competing phases and elements may have used any of our builds. Put on one zero, their energies agreed within 0.13 meV per atom in nine of ten, but about one magnetic run in fifty ended in another state."}, "notes": ["A learned potential took the relaxation's first steps, and DFT finished it. No distortion of lower symmetry was looked for, except any that an order of spins or orbitals brings, so the crystal may be unstable against one.", "The hull is built from a list of measured and predicted phases of these elements, in the same method. Most of those were relaxed by a learned potential and then loosely by DFT, which in a few left the potential's cell as it was.", "In our tests the cohesive energies of 22 transition metals missed by 0.4 eV per atom on average, and a compound carries its elements' errors in proportion.", "The states at the Fermi level are averaged over about 0.1 eV.", "A label such as Fe1 counts that element's sites, in the structure's order.", "The formation energy is relative to ferromagnetic bcc Fe and ferromagnetic fcc Ni.", "r²SCAN puts the magnetic metals Cr, Fe and Co too low in energy beside many of their compounds, so one that has been made can seem unstable, most of all where that element is among its competing phases. In our tests, the formation energies of CoSb, Co₂P, Zr₂Co, HfCo₂, FeGe, FeSi and Cr₃Si lay about 0.1 to 0.2 eV per atom above measured ones, but those of Pt's alloys with Cr or Fe (CrPt₃, FePt, FePt₃ and Fe₃Pt) lay about as far below.", "r²SCAN can give a metal moments that are too large, or that the real one lacks, and can choose the wrong order."], "structure": {"cell": {"a": 7.707, "c": 3.428}, "sites": [["Fe", "2a", 0, 0, 0], ["Fe", "8h", 0.3308, 0.3308, 0], ["Ni", "8i", 0.3374, 0, 0]], "relaxed_in": "r²SCAN", "before_relaxation": {"source": "a calculated one from the Alexandria database", "space_group": "I4/mmm", "cell": {"a": 7.663, "c": 3.493}, "sites": [["Fe", "2a", 0, 0, 0], ["Fe", "8h", 0.3311, 0.3311, 0], ["Ni", "8i", 0.3353, 0, 0]]}}, "values": {"formation_energy_eV_per_atom": -0.028, "energy_above_hull_meV_per_atom": 68, "cohesive_energy_eV_per_atom": 4.69, "band_gap_eV": 0.0, "states_at_fermi_level_per_eV_per_atom": 0.75, "unenhanced_sommerfeld_coefficient_mJ_per_K2_per_mol_of_atoms": 1.76, "density_g_per_cm3": 8.38, "volume_Å3_per_atom": 11.31, "magnetic_order": "ferromagnetic", "kind_of_order_is_decided_in_this_method": true, "net_moment_μB_per_formula_unit": 16.97, "dimensions_of_bonding": 3, "is_polar": false, "nearest_neighbours_Å": {"Fe–Fe": 2.46, "Ni–Ni": 2.47}, "neighbours": {"Fe1": "8 Fe at 2.52 Å and 4 Ni at 2.60 Å [cuboctahedron]", "Fe2": "6 Fe (2 at 2.46, 2 at 2.52 and 2 at 2.61 Å) and 6 Ni (4 at 2.51 and 2 at 2.55 Å) [cuboctahedron]", "Ni": "5 Ni (4 at 2.47 and 1 at 2.51 Å) and 7 Fe (4 at 2.51, 2 at 2.55 and 1 at 2.60 Å) [cuboctahedron]"}, "lowest_mixture_of_other_formulas": [{"formula": "FeNi", "space_group": "P4/mmm", "share_of_atoms": 0.857, "formation_energy_eV_per_atom": -0.105, "structure_is_from": "the Materials Project"}, {"formula": "Fe8Ni", "space_group": "I4/mmm", "share_of_atoms": 0.143, "formation_energy_eV_per_atom": -0.044, "structure_is_from": "Alexandria"}], "energy_above_that_mixture_meV_per_atom": 68}, "notes_on_the_results": {"notes": ["Another structure of this formula, one from Alexandria in space group I4/mmm too but with its atoms arranged differently, lies 25 meV per atom below the crystal. That structure has a formation energy of −0.053 eV per atom and 11.3 Å³ per atom, and is listed with 9 atoms in its primitive cell. On its own mesh of k-points, that structure's gap is zero in r²SCAN."]}, "run_times": {"relaxation_and_ground_state": ["The learned potential PET-OMat, first guess at the structure, which DFT may not use (9 atoms): 8 s on 4 vCPUs (Intel Xeon).", "r²SCAN single point, 6 runs (9 atoms): from 8 s (81 k-points, spin-polarised) to 31 s (1,029 k-points, spin-polarised) on 4 vCPUs (AMD EPYC), summing to 1.7 min.", "r²SCAN single point, 9 runs (spin-polarised): from 10 s (9 atoms, 648 k-points, light settings) to 28 s (18 atoms, 396 k-points) on 16 vCPUs (AMD EPYC), summing to 2.8 min.", "r²SCAN relaxation, 4 runs (spin-polarised): from 12 s (9 atoms, 375 k-points, 7 steps) to 29 s (18 atoms, 192 k-points, 9 steps) on 16 vCPUs (AMD EPYC), summing to 73 s.", "r²SCAN single point (9 atoms, 648 k-points, spin-polarised, light settings): 83 s on 4 vCPUs (AMD EPYC).", "r²SCAN single point, 2 runs (18 atoms, spin-polarised): 33 s (448 k-points) and 36 s (324 k-points, light settings) on 16 vCPUs (AMD EPYC).", "r²SCAN relaxation, 2 runs (18 atoms, spin-polarised): 54 s (180 k-points, 3 steps) and 8.6 min (192 k-points, 10 steps) on 16 vCPUs (AMD EPYC).", "r²SCAN single point with band energies (9 atoms, 1,029 k-points, bands at 229 k-points, spin-polarised): 20 s on 16 vCPUs (AMD EPYC).", "Together these used 4.2 vCPU-hours."]}}